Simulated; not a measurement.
{"formula": "TmB2C2", "space_group": "P4/mbm", "property": "Seebeck coefficient against doping and temperature", "of": {"carriers": "holes"}, "method": {"name": "Boltzmann equation at a constant relaxation time, on HSE06's bands without spin–orbit coupling, as our own script fitted them to its levels and r²SCAN's", "program": "Our DFT code and BoltzTraP2 26.3.1", "known_error": "In our tests on five undoped semimetals at 300 K, it had the wrong sign in two, and missed the measured coefficients by 8 to 79 μV/K, while it gave another, Fe₂VAl, a false gap of about 1 eV. In later tests with our DFT code on ScAs and WSi₂, whose bands overlap by over 1 eV, it had the right signs, and missed their small coefficients by up to 7 μV/K. Our only test on a doped crystal whose bands overlap by over 0.1 eV in r²SCAN was Cu₃SbSe₄, which is really a semiconductor, and there it missed measured coefficients by up to 370 μV/K. Those tests were with spin–orbit coupling."}, "notes": ["Each mass is that of one parabolic band with as many holes and the same conductivity or Seebeck coefficient. Those are of the holes alone, and count the undoped crystal's own among them. The Seebeck mass is null where no such band was found.", "The values without an axis are for grains of all orientations side by side.", "While one sign of carrier conducts, the coefficient depends on how the relaxation time changes with energy, and not on its length. The second set of values has scattering in proportion to the density of states, which in doped crystals missed measurements by more, nearly always falling short, and sometimes had the wrong sign. Among undoped semimetals it had the measured sign in CoSi, NbP, NbAs, TaAs and ScAs, but on r²SCAN's bands not in Fe₂VAl.", "Doping only moves the Fermi level in the static crystal's bands, which is crude at 10²¹ per cm³. Phonon drag and polarons are left out, and whether the crystal can be so doped or so heated isn't calculated.", "The remaining notes are on the crystal's structure and ground state.", "Tm is calculated as trivalent, with its 4f electrons held in the core, so their moment and levels are left out. Its PAW file is pslibrary's, regenerated with an added f projector that was set by agreement with VASP."], "caution": "Some of these results are doubtful; see the notes after them.", "values": {"seebeck_coefficient_microvolt_per_K": null}, "structure": {"cell": {"a": 5.309, "c": 3.472}, "sites": [["Tm", "2a", 0, 0, 0], ["B", "4h", 0.1359, 0.6359, 0.5], ["C", "4h", 0.3373, 0.8373, 0.5]], "relaxed_in": "r²SCAN", "starting_structure": "a measured one from the Crystallography Open Database"}, "ground_state": {"method": "r²SCAN", "program": "our DFT code", "energy_above_hull_meV_per_atom": 0, "magnetic_order_without_4f_moments": "none"}, "notes_on_the_results": {"notes": ["The interpolation misses further points by about 16 meV, which is more than our check allows. So the figures are only a guide, and aren't counted as this crystal's values.", "The bands are r²SCAN's, corrected by a fit to HSE06's own levels at 64 k-points. Near the edges the fit misses a point that is left out of it by about 1 meV, on average.", "The bands have an overlap of 2.85 eV, against an overlap of 2.54 eV in r²SCAN. A narrow gap or an overlap can change much with the method, and these results with it. The 4f electrons of Tm are held in the core. That leaves out their moments, which would scatter the carriers, and their levels, which may lie in the gap and trap them.", "Within 0.3 eV of their top, the valence bands have maxima at a point near k = (0.5, 0.5, 0.22) (2 valleys) and at a point near k = (0.5, 0, 0.12) (4 valleys, 0.02 eV lower). Here k is in the reciprocal axes of the conventional cell. Valleys with a barrier of under 15 meV between them count as one.", "These bands leave out spin–orbit coupling, which our DFT code can't give with the PAW files that we made to hold 4f in the core. It would change the coefficient wherever it splits or moves a band's edge. In VASP's r²SCAN, the bands have an overlap of 2.54 eV with it, and an overlap of 2.56 eV without.", "BoltzTraP2 interpolated the bands from 810 k-points that symmetry leaves distinct, and misses further points in and around the overlap by about 16 meV.", "If the real crystal has a gap, even HSE06 may leave it too narrow or closed, since the structure was relaxed without one, which can move the bonds that set it.", "The undoped crystal's own electrons and holes change the coefficient by 10 μV/K or more up to 10²¹ per cm³ at 300 K, up to 10²¹ at 600 K and up to 10²¹ at 900 K, and the second set's often at heavier doping and lower temperature too. Those values, of which some even have their sign reversed, hang on the overlap, and on giving electrons and holes the same relaxation time.", "The undoped values hang on the overlap, and the coefficient above all on the assumption that electrons and holes have the same relaxation time. At 600 and 900 K the two sets disagree even in its sign, so the bands alone don't settle it.", "No doping that was calculated gives the coefficient the carriers' own sign, so they have no power factor."]}, "run_times": {"this_property": ["Our DFT code, r²SCAN single point with band energies, 4 runs (10 atoms, 504 k-points): from 9 s (bands at 27 k-points) to 11 s (bands at 16 k-points) on 4 vCPUs (AMD EPYC), summing to 41 s.", "Our DFT code, r²SCAN single point with band energies, 3 runs (10 atoms, 504 k-points): from 6 s (bands at 263 k-points) to 7 s (bands at 266 k-points) on 16 vCPUs (AMD EPYC), summing to 19 s.", "Gaussian-process model of a hybrid's correction to the bands, 3 runs: 1 to 2 s each on 4 vCPUs (AMD EPYC), summing to 4 s.", "Our DFT code, HSE06 single point with band energies, 2 runs (10 atoms, 64 k-points, light settings): 92 s (bands at 20 k-points) and 2.3 min (bands at 28 k-points) on 16 vCPUs (AMD EPYC).", "BoltzTraP2, band interpolation and Boltzmann transport (10 atoms, 9 bands, 810 irreducible k-points): 31 s on 4 vCPUs (AMD EPYC).", "BoltzTraP2, band interpolation and search for valleys (10 atoms, 9 bands, 810 irreducible k-points): 25 s on 4 vCPUs (AMD EPYC).", "Together these used 73 vCPU-minutes."]}}